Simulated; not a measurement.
{"material": "amorphous Al₀.₆Pr₀.₄O₁.₅ on 4H-SiC", "family": "amorphous insulators on GaN and silicon carbide", "design": {"channel": "4H-SiC", "host": "Al", "guest": "Pr", "share": 0.4, "nitrogen": 0}, "what": "one periodic stack of amorphous Al₀.₆Pr₀.₄O₁.₅ and 4H-SiC(0001), with two interfaces", "formula": "Al24Pr16C120H24O72Si120", "method": "Quenched from the melt with the learned potential PET-MAD, and partly relaxed in r²SCAN (our DFT code) with the channel's inner planes held. The barriers use this stack's line-up, HSE06 edges for the channel, and dielectric-dependent PBE0 edges for the vibrating glass. The channel is two mirrored halves, whose backs are capped with hydrogen and face each other across a gap.", "check_against_measurements": {"summary": "Barriers for holes were compared with 18 photoemission values from three groups, mostly of simple oxides on GaN. A change of insulator within one group's values was 0.63 eV off, against 1.03 eV for predicting no change, but among the metal oxides alone it was hardly better than predicting no change. Barriers for electrons failed the same check (1.6 eV off, no better than no change), and oxynitrides, the interface's own dipole and the other properties are unchecked.", "properties": {"barrier for holes": {"bar": "missed, with an error in a change of 0.63 eV, where 0.5 was allowed and predicting no change gives 1.03", "least_change_taken_as_resolved": "0.65 eV"}}, "failed": {"barrier for electrons": "an error in a change of 1.63 eV, against a bar of 0.50 and 1.60 for predicting no change"}}, "known_limit": "Against 12 measured cases on GaN and SiC, ten of this method's conduction edges were within about 0.8 eV, as often high as low. MgO's was about 3 eV too low, and that of an oxide of Al and Ti 1.5 eV too high. So a change in the barrier for electrons between insulators was no better than predicting none. Where our DFT code holds a lanthanide's 4f shell in the core, it uses pslibrary's PAW files with an added f projector. That projector was set by agreement with VASP, so a repeat in VASP isn't wholly independent.", "caveats": ["The learned potential treated Pr as La. DFT has Pr with its 4f shell in the core, so the edges leave out any 4f levels.", "By our own rule, a cell is partly crystallised if its cations' strongest Bragg peak is over half a perfect crystal's. Glassy ones have 0.15 to 0.4 of it, and some lie between.", "The hybrid's gaps of these glasses can miss those of real films by about 2 eV either way. Silica's is 9.9 eV against a measured 8.9 (Afanas'ev and Stesmans, 2000), and MgO's barriers on GaN are 2.3 eV for holes and 0.1 for electrons, against a measured 1.2 and 2.8 (Supardan and colleagues, 2019)."], "against_photoemission": "This very pair wasn't compared. In the check's Al₂O₃ on 4H-SiC, the insulator's conduction edge over the channel's valence edge is 0.82 eV below one group's measured value, and the barrier for holes is 0.71 eV above one group's measured value. This design may miss by another amount.", "quench_ps": 13.8, "partly_crystallised": false, "strongest_bragg_peak_of_the_cations": 0.266, "barriers_ev": {"electrons": 0.787, "holes": 2.263}, "r2scan_gap_at_one_k_point_ev": 2.995, "largest_force_left_ev_angstrom": 0.06, "structure_from_learned_potential": {"lattice_angstrom": [[9.228, 5.328, 0.0], [-9.228, 5.328, 0.0], [0.0, 0.0, 44.77]], "sites_fractional": [["Si", 0.0043, 0.5075, 0.6121], ["Si", 0.1704, 0.8377, 0.6116], ["Si", 0.0021, 0.0034, 0.6126], ["Si", 0.1734, 0.3378, 0.6137], ["Si", 0.3366, 0.6707, 0.6114], ["Si", 0.3341, 0.1666, 0.611], ["Si", 0.4989, 0.4979, 0.6122], ["Si", 0.6669, 0.8377, 0.6124], ["Si", 0.4996, 0.0048, 0.6095], ["Si", 0.6677, 0.3346, 0.6135], ["Si", 0.8412, 0.6768, 0.6124], ["Si", 0.8314, 0.1655, 0.6119], ["C", 0.17, 0.6706, 0.5976], ["C", 0.334, 0.0019, 0.5966], ["C", 0.1679, 0.17, 0.5986], ["C", 0.3355, 0.5022, 0.5981], ["C", 0.5022, 0.8378, 0.5975], ["C", 0.5028, 0.3345, 0.5981], ["C", 0.6677, 0.6687, 0.5998], ["C", 0.835, 0.0015, 0.5981], ["C", 0.6693, 0.1714, 0.5975], ["C", 0.8335, 0.5035, 0.5995], ["C", 0.004, 0.8388, 0.5974], ["C", 0.0023, 0.3352, 0.6002], ["Si", 0.1671, 0.6674, 0.5557], ["Si", 0.333, 1.0, 0.5551], ["Si", 0.1665, 0.1672, 0.5561], ["Si", 0.3333, 0.4998, 0.5559], ["Si", 0.5004, 0.834, 0.5555], ["Si", 0.5008, 0.3336, 0.5559], ["Si", 0.6668, 0.667, 0.5564], ["Si", 0.8336, 0.0001, 0.5559], ["Si", 0.6673, 0.1679, 0.5556], ["Si", 0.8328, 0.5004, 0.5564], ["Si", 0.0006, 0.8343, 0.5557], ["Si", 0.0006, 0.3335, 0.5566], ["C", 0.1667, 0.5, 0.5419], ["C", 0.3333, 0.8333, 0.5419], ["C", 0.1667, 1.0, 0.5419], ["C", 0.3333, 0.3333, 0.5419], ["C", 0.5, 0.6667, 0.5419], ["C", 0.5, 0.1667, 0.5419], ["C", 0.6667, 0.5, 0.5419], ["C", 0.8333, 0.8333, 0.5419], ["C", 0.6667, 1.0, 0.5419], ["C", 0.8333, 0.3333, 0.5419], ["C", 0.0, 0.6667, 0.5419], ["C", 0.0, 0.1667, 0.5419], ["Si", 0.1667, 0.5, 0.4996], ["Si", 0.3333, 0.8333, 0.4996], ["Si", 0.1667, 1.0, 0.4996], ["Si", 0.3333, 0.3333, 0.4996], ["Si", 0.5, 0.6667, 0.4996], ["Si", 0.5, 0.1667, 0.4996], ["Si", 0.6667, 0.5, 0.4996], ["Si", 0.8333, 0.8333, 0.4996], ["Si", 0.6667, 1.0, 0.4996], ["Si", 0.8333, 0.3333, 0.4996], ["Si", 0.0, 0.6667, 0.4996], ["Si", 0.0, 0.1667, 0.4996], ["C", 0.1667, 0.6667, 0.4855], ["C", 0.3333, 0.0, 0.4855], ["C", 0.1667, 0.1667, 0.4855], ["C", 0.3333, 0.5, 0.4855], ["C", 0.5, 0.8333, 0.4855], ["C", 0.5, 0.3333, 0.4855], ["C", 0.6667, 0.6667, 0.4855], ["C", 0.8333, 0.0, 0.4855], ["C", 0.6667, 0.1667, 0.4855], ["C", 0.8333, 0.5, 0.4855], ["C", 0.0, 0.8333, 0.4855], ["C", 0.0, 0.3333, 0.4855], ["Si", 0.1667, 0.6667, 0.4434], ["Si", 0.3333, 0.0, 0.4434], ["Si", 0.1667, 0.1667, 0.4434], ["Si", 0.3333, 0.5, 0.4434], ["Si", 0.5, 0.8333, 0.4434], ["Si", 0.5, 0.3333, 0.4434], ["Si", 0.6667, 0.6667, 0.4434], ["Si", 0.8333, 0.0, 0.4434], ["Si", 0.6667, 0.1667, 0.4434], ["Si", 0.8333, 0.5, 0.4434], ["Si", 0.0, 0.8333, 0.4434], ["Si", 0.0, 0.3333, 0.4434], ["C", 1.0, 0.5, 0.4295], ["C", 0.1667, 0.8333, 0.4295], ["C", 0.0, 0.0, 0.4295], ["C", 0.1667, 0.3333, 0.4295], ["C", 0.3333, 0.6667, 0.4295], ["C", 0.3333, 0.1667, 0.4295], ["C", 0.5, 0.5, 0.4295], ["C", 0.6667, 0.8333, 0.4295], ["C", 0.5, 1.0, 0.4295], ["C", 0.6667, 0.3333, 0.4295], ["C", 0.8333, 0.6667, 0.4295], ["C", 0.8333, 0.1667, 0.4295], ["Si", 1.0, 0.5, 0.3871], ["Si", 0.1667, 0.8333, 0.3871], ["Si", 0.0, 0.0, 0.3871], ["Si", 0.1667, 0.3333, 0.3871], ["Si", 0.3333, 0.6667, 0.3871], ["Si", 0.3333, 0.1667, 0.3871], ["Si", 0.5, 0.5, 0.3871], ["Si", 0.6667, 0.8333, 0.3871], ["Si", 0.5, 1.0, 0.3871], ["Si", 0.6667, 0.3333, 0.3871], ["Si", 0.8333, 0.6667, 0.3871], ["Si", 0.8333, 0.1667, 0.3871], ["C", 0.1667, 0.6667, 0.3731], ["C", 0.3333, 0.0, 0.3731], ["C", 0.1667, 0.1667, 0.3731], ["C", 0.3333, 0.5, 0.3731], ["C", 0.5, 0.8333, 0.3731], ["C", 0.5, 0.3333, 0.3731], ["C", 0.6667, 0.6667, 0.3731], ["C", 0.8333, 0.0, 0.3731], ["C", 0.6667, 0.1667, 0.3731], ["C", 0.8333, 0.5, 0.3731], ["C", 0.0, 0.8333, 0.3731], ["C", 0.0, 0.3333, 0.3731], ["H", 0.1667, 0.6667, 0.3492], ["H", 0.3333, 0.0, 0.3492], ["H", 0.1667, 0.1667, 0.3492], ["H", 0.3333, 0.5, 0.3492], ["H", 0.5, 0.8333, 0.3492], ["H", 0.5, 0.3333, 0.3492], ["H", 0.6667, 0.6667, 0.3492], ["H", 0.8333, 0.0, 0.3492], ["H", 0.6667, 0.1667, 0.3492], ["H", 0.8333, 0.5, 0.3492], ["H", 0.0, 0.8333, 0.3492], ["H", 0.0, 0.3333, 0.3492], ["Si", 0.9963, 0.5048, 0.0002], ["Si", 0.1679, 0.8391, 0.0003], ["Si", 0.9992, 0.0036, 0.0001], ["Si", 0.1697, 0.3337, 0.0015], ["Si", 0.33, 0.6646, 0.0], ["Si", 0.3316, 0.1652, 0.0005], ["Si", 0.5001, 0.5035, 0.9992], ["Si", 0.6634, 0.8314, 0.9995], ["Si", 0.4982, 0.9943, 0.0002], ["Si", 0.663, 0.3326, 0.0002], ["Si", 0.8295, 0.6651, 0.0006], ["Si", 0.8356, 0.1732, 0.9988], ["C", 0.1654, 0.6699, 0.0135], ["C", 0.3355, 0.0021, 0.0145], ["C", 0.1662, 0.1659, 0.0148], ["C", 0.3334, 0.5009, 0.0142], ["C", 0.4976, 0.8301, 0.0142], ["C", 0.4965, 0.334, 0.0134], ["C", 0.6654, 0.6674, 0.0144], ["C", 0.8314, 0.0027, 0.0127], ["C", 0.6657, 0.1653, 0.0131], ["C", 0.8292, 0.4994, 0.0148], ["C", 0.9979, 0.8346, 0.0133], ["C", 0.0018, 0.3373, 0.0133], ["Si", 0.1665, 0.6673, 0.0561], ["Si", 0.334, 0.0005, 0.0565], ["Si", 0.1667, 0.1664, 0.0567], ["Si", 0.3337, 0.5005, 0.0564], ["Si", 0.4996, 0.8326, 0.0563], ["Si", 0.4993, 0.3336, 0.056], ["Si", 0.6663, 0.6667, 0.0563], ["Si", 0.8328, 0.0006, 0.0557], ["Si", 0.6666, 0.1662, 0.0559], ["Si", 0.8325, 0.4999, 0.0565], ["Si", 0.9995, 0.8335, 0.0561], ["Si", 0.0001, 0.3339, 0.0561], ["C", 0.1667, 0.5, 0.0702], ["C", 0.3333, 0.8333, 0.0702], ["C", 0.1667, 1.0, 0.0702], ["C", 0.3333, 0.3333, 0.0702], ["C", 0.5, 0.6667, 0.0702], ["C", 0.5, 0.1667, 0.0702], ["C", 0.6667, 0.5, 0.0702], ["C", 0.8333, 0.8333, 0.0702], ["C", 0.6667, 1.0, 0.0702], ["C", 0.8333, 0.3333, 0.0702], ["C", 0.0, 0.6667, 0.0702], ["C", 0.0, 0.1667, 0.0702], ["Si", 0.1667, 0.5, 0.1125], ["Si", 0.3333, 0.8333, 0.1125], ["Si", 0.1667, 1.0, 0.1125], ["Si", 0.3333, 0.3333, 0.1125], ["Si", 0.5, 0.6667, 0.1125], ["Si", 0.5, 0.1667, 0.1125], ["Si", 0.6667, 0.5, 0.1125], ["Si", 0.8333, 0.8333, 0.1125], ["Si", 0.6667, 1.0, 0.1125], ["Si", 0.8333, 0.3333, 0.1125], ["Si", 0.0, 0.6667, 0.1125], ["Si", 0.0, 0.1667, 0.1125], ["C", 0.1667, 0.6667, 0.1266], ["C", 0.3333, 0.0, 0.1266], ["C", 0.1667, 0.1667, 0.1266], ["C", 0.3333, 0.5, 0.1266], ["C", 0.5, 0.8333, 0.1266], ["C", 0.5, 0.3333, 0.1266], ["C", 0.6667, 0.6667, 0.1266], ["C", 0.8333, 0.0, 0.1266], ["C", 0.6667, 0.1667, 0.1266], ["C", 0.8333, 0.5, 0.1266], ["C", 0.0, 0.8333, 0.1266], ["C", 0.0, 0.3333, 0.1266], ["Si", 0.1667, 0.6667, 0.1687], ["Si", 0.3333, 0.0, 0.1687], ["Si", 0.1667, 0.1667, 0.1687], ["Si", 0.3333, 0.5, 0.1687], ["Si", 0.5, 0.8333, 0.1687], ["Si", 0.5, 0.3333, 0.1687], ["Si", 0.6667, 0.6667, 0.1687], ["Si", 0.8333, 0.0, 0.1687], ["Si", 0.6667, 0.1667, 0.1687], ["Si", 0.8333, 0.5, 0.1687], ["Si", 0.0, 0.8333, 0.1687], ["Si", 0.0, 0.3333, 0.1687], ["C", 1.0, 0.5, 0.1827], ["C", 0.1667, 0.8333, 0.1827], ["C", 0.0, 0.0, 0.1827], ["C", 0.1667, 0.3333, 0.1827], ["C", 0.3333, 0.6667, 0.1827], ["C", 0.3333, 0.1667, 0.1827], ["C", 0.5, 0.5, 0.1827], ["C", 0.6667, 0.8333, 0.1827], ["C", 0.5, 1.0, 0.1827], ["C", 0.6667, 0.3333, 0.1827], ["C", 0.8333, 0.6667, 0.1827], ["C", 0.8333, 0.1667, 0.1827], ["Si", 1.0, 0.5, 0.225], ["Si", 0.1667, 0.8333, 0.225], ["Si", 0.0, 0.0, 0.225], ["Si", 0.1667, 0.3333, 0.225], ["Si", 0.3333, 0.6667, 0.225], ["Si", 0.3333, 0.1667, 0.225], ["Si", 0.5, 0.5, 0.225], ["Si", 0.6667, 0.8333, 0.225], ["Si", 0.5, 1.0, 0.225], ["Si", 0.6667, 0.3333, 0.225], ["Si", 0.8333, 0.6667, 0.225], ["Si", 0.8333, 0.1667, 0.225], ["C", 0.1667, 0.6667, 0.239], ["C", 0.3333, 0.0, 0.239], ["C", 0.1667, 0.1667, 0.239], ["C", 0.3333, 0.5, 0.239], ["C", 0.5, 0.8333, 0.239], ["C", 0.5, 0.3333, 0.239], ["C", 0.6667, 0.6667, 0.239], ["C", 0.8333, 0.0, 0.239], ["C", 0.6667, 0.1667, 0.239], ["C", 0.8333, 0.5, 0.239], ["C", 0.0, 0.8333, 0.239], ["C", 0.0, 0.3333, 0.239], ["H", 0.1667, 0.6667, 0.2629], ["H", 0.3333, 0.0, 0.2629], ["H", 0.1667, 0.1667, 0.2629], ["H", 0.3333, 0.5, 0.2629], ["H", 0.5, 0.8333, 0.2629], ["H", 0.5, 0.3333, 0.2629], ["H", 0.6667, 0.6667, 0.2629], ["H", 0.8333, 0.0, 0.2629], ["H", 0.6667, 0.1667, 0.2629], ["H", 0.8333, 0.5, 0.2629], ["H", 0.0, 0.8333, 0.2629], ["H", 0.0, 0.3333, 0.2629], ["O", 0.3431, 0.6746, 0.6472], ["Pr", 0.6342, 0.1038, 0.7964], ["O", 0.8087, 0.143, 0.6487], ["Al", 0.543, 0.0197, 0.7226], ["O", 0.9873, 0.3831, 0.8447], ["Al", 0.0585, 0.5801, 0.6837], ["O", 0.7629, 0.7548, 0.9136], ["O", 0.1954, 0.1692, 0.8487], ["O", 0.6578, 0.3287, 0.9645], ["O", 0.9393, 0.1329, 0.8801], ["O", 0.4291, 0.2721, 0.6962], ["O", 0.948, 0.4007, 0.6975], ["Pr", 0.3733, 0.36, 0.8226], ["O", 0.3655, 0.6091, 0.9119], ["O", 0.1692, 0.8482, 0.6478], ["O", 0.3249, 0.6511, 0.9633], ["Pr", 0.1596, 0.562, 0.8773], ["Pr", 0.2976, 0.5384, 0.7534], ["O", 0.3045, 0.8495, 0.9172], ["O", 0.7235, 0.4612, 0.706], ["O", 0.1808, 0.8646, 0.964], ["Pr", 0.9881, 0.1953, 0.688], ["O", 0.2299, 0.2949, 0.9121], ["O", 0.596, 0.5296, 0.8436], ["O", 0.6504, 0.9837, 0.7484], ["Pr", 0.121, 0.8101, 0.829], ["O", 0.4694, 0.1416, 0.9161], ["O", 0.3391, 0.5459, 0.8442], ["Al", 0.9124, 0.3618, 0.9397], ["O", 0.6981, 0.1817, 0.8528], ["O", 0.9013, 0.3985, 0.7846], ["O", 0.7649, 0.578, 0.7669], ["O", 0.6584, 0.3184, 0.6514], ["Pr", 0.0363, 0.1132, 0.7867], ["Pr", 0.96, 0.7781, 0.7468], ["Al", 0.3461, 0.3859, 0.6766], ["O", 0.4778, 0.9687, 0.9634], ["O", 0.5079, 0.5151, 0.9626], ["O", 0.864, 0.7086, 0.6489], ["Pr", 0.6432, 0.6987, 0.7989], ["O", 0.0776, 0.425, 0.921], ["Al", 0.6398, 0.997, 0.6658], ["Pr", 0.4869, 0.9987, 0.8755], ["O", 0.6568, 0.8248, 0.9633], ["O", 0.1055, 0.9294, 0.7875], ["O", 0.0077, 0.5233, 0.6477], ["O", 0.4901, 0.4832, 0.6488], ["Pr", 0.5562, 0.6741, 0.8773], ["O", 0.2201, 0.8496, 0.746], ["Al", 0.2475, 0.4537, 0.9342], ["Pr", 0.8094, 0.9911, 0.9269], ["Al", 0.4662, 0.149, 0.6705], ["O", 0.6655, 0.1551, 0.695], ["O", 0.8489, 0.1948, 0.9616], ["Pr", 0.7674, 0.458, 0.8641], ["O", 0.0257, 0.7222, 0.696], ["O", 0.2362, 0.6826, 0.7006], ["O", 0.3103, 0.7912, 0.8536], ["Al", 0.2569, 0.1538, 0.7151], ["O", 0.172, 0.6287, 0.8102], ["O", 0.5715, 0.8857, 0.9082], ["O", 0.1911, 0.3405, 0.6508], ["O", 0.6303, 0.4704, 0.9124], ["Al", 0.418, 0.7824, 0.9336], ["O", 0.8606, 0.1144, 0.8155], ["O", 0.9517, 0.1145, 0.7372], ["O", 0.8271, 0.8796, 0.7731], ["O", 0.1325, 0.9805, 0.7007], ["O", 0.0023, 0.9996, 0.6496], ["Al", 0.6179, 0.3093, 0.9269], ["O", 0.282, 0.1542, 0.7541], ["Al", 0.3973, 0.7048, 0.6835], ["O", 0.3901, 0.007, 0.6991], ["O", 0.5054, 0.0203, 0.6466], ["Al", 0.1749, 0.1606, 0.9426], ["Al", 0.871, 0.193, 0.8503], ["O", 0.4331, 0.71, 0.786], ["Al", 0.3672, 0.7098, 0.8233], ["O", 0.9792, 0.5093, 0.9643], ["Al", 0.1198, 0.1604, 0.8837], ["Al", 0.2212, 0.8532, 0.7068], ["Al", 0.3019, 0.0046, 0.7705], ["Al", 0.8002, 0.4798, 0.7939], ["O", 0.4973, 0.1039, 0.7529], ["O", 0.4582, 0.4784, 0.7729], ["O", 0.6241, 0.33, 0.8004], ["Pr", 0.0092, 0.7717, 0.9242], ["O", 0.7833, 0.3308, 0.912], ["O", 0.3167, 0.1461, 0.9625], ["O", 0.4223, 0.5632, 0.6983], ["O", 0.0981, 0.0244, 0.9108], ["O", 0.5378, 0.8758, 0.6961], ["Pr", 0.5566, 0.3531, 0.7474], ["Al", 0.7885, 0.9493, 0.7404], ["Al", 0.3525, 0.0027, 0.9429], ["O", 0.341, 0.1622, 0.6468], ["O", 0.882, 0.6076, 0.8225], ["Al", 0.0503, 0.4398, 0.8073], ["O", 0.1886, 0.3241, 0.9648], ["O", 0.9965, 0.6553, 0.8802], ["Pr", 0.6799, 0.637, 0.6843], ["O", 0.2152, 0.2931, 0.7072], ["O", 0.8008, 0.8321, 0.7143], ["O", 0.563, 0.8185, 0.8373], ["O", 0.3725, 0.9944, 0.8065], ["Al", 0.7667, 0.3463, 0.686], ["O", 0.0121, 0.0255, 0.9634], ["Al", 0.0342, 0.865, 0.6675], ["O", 0.6604, 0.8503, 0.6491], ["O", 0.1613, 0.3739, 0.7915], ["O", 0.8207, 0.6612, 0.9638], ["Al", 0.6664, 0.6079, 0.9402]]}, "structure_after_r2scan": {"lattice_angstrom": [[9.228, 5.328, 0.0], [-9.228, 5.328, 0.0], [0.0, 0.0, 44.77]], "sites_fractional": [["Si", 0.0025, 0.5045, 0.6126], ["Si", 0.1682, 0.8348, 0.6118], ["Si", 0.0002, 0.0003, 0.6127], ["Si", 0.1707, 0.3339, 0.614], ["Si", 0.3348, 0.6675, 0.6119], ["Si", 0.3332, 0.1641, 0.6114], ["Si", 0.496, 0.4939, 0.6123], ["Si", 0.665, 0.8339, 0.6124], ["Si", 0.4972, 0.0012, 0.6094], ["Si", 0.6664, 0.3316, 0.6134], ["Si", 0.8388, 0.6732, 0.6123], ["Si", 0.8285, 0.1616, 0.6124], ["C", 0.1685, 0.6679, 0.598], ["C", 0.3321, 0.9992, 0.5967], ["C", 0.1667, 0.1671, 0.5988], ["C", 0.3331, 0.4993, 0.5983], ["C", 0.5003, 0.8345, 0.5976], ["C", 0.5013, 0.3318, 0.5981], ["C", 0.6654, 0.6652, 0.5999], ["C", 0.8335, 0.9989, 0.5983], ["C", 0.6674, 0.168, 0.5976], ["C", 0.8327, 0.5011, 0.5995], ["C", 0.002, 0.836, 0.5975], ["C", 0.9999, 0.3321, 0.6007], ["Si", 0.1671, 0.6671, 0.556], ["Si", 0.3327, 0.9995, 0.5553], ["Si", 0.1665, 0.1667, 0.5563], ["Si", 0.3329, 0.4993, 0.5561], ["Si", 0.5, 0.8334, 0.5557], ["Si", 0.5006, 0.3331, 0.556], ["Si", 0.6663, 0.6662, 0.5565], ["Si", 0.8334, 0.9997, 0.5561], ["Si", 0.6671, 0.1674, 0.5557], ["Si", 0.8327, 0.5, 0.5565], ["Si", 0.0004, 0.8339, 0.5558], ["Si", 0.0002, 0.3328, 0.5569], ["C", 0.1667, 0.5, 0.5419], ["C", 0.3333, 0.8333, 0.5419], ["C", 0.1667, 1.0, 0.5419], ["C", 0.3333, 0.3333, 0.5419], ["C", 0.5, 0.6667, 0.5419], ["C", 0.5, 0.1667, 0.5419], ["C", 0.6667, 0.5, 0.5419], ["C", 0.8333, 0.8333, 0.5419], ["C", 0.6667, 1.0, 0.5419], ["C", 0.8333, 0.3333, 0.5419], ["C", 0.0, 0.6667, 0.5419], ["C", 0.0, 0.1667, 0.5419], ["Si", 0.1667, 0.5, 0.4996], ["Si", 0.3333, 0.8333, 0.4996], ["Si", 0.1667, 1.0, 0.4996], ["Si", 0.3333, 0.3333, 0.4996], ["Si", 0.5, 0.6667, 0.4996], ["Si", 0.5, 0.1667, 0.4996], ["Si", 0.6667, 0.5, 0.4996], ["Si", 0.8333, 0.8333, 0.4996], ["Si", 0.6667, 1.0, 0.4996], ["Si", 0.8333, 0.3333, 0.4996], ["Si", 0.0, 0.6667, 0.4996], ["Si", 0.0, 0.1667, 0.4996], ["C", 0.1667, 0.6667, 0.4855], ["C", 0.3333, 0.0, 0.4855], ["C", 0.1667, 0.1667, 0.4855], ["C", 0.3333, 0.5, 0.4855], ["C", 0.5, 0.8333, 0.4855], ["C", 0.5, 0.3333, 0.4855], ["C", 0.6667, 0.6667, 0.4855], ["C", 0.8333, 0.0, 0.4855], ["C", 0.6667, 0.1667, 0.4855], ["C", 0.8333, 0.5, 0.4855], ["C", 0.0, 0.8333, 0.4855], ["C", 0.0, 0.3333, 0.4855], ["Si", 0.1667, 0.6667, 0.4434], ["Si", 0.3333, 0.0, 0.4434], ["Si", 0.1667, 0.1667, 0.4434], ["Si", 0.3333, 0.5, 0.4434], ["Si", 0.5, 0.8333, 0.4434], ["Si", 0.5, 0.3333, 0.4434], ["Si", 0.6667, 0.6667, 0.4434], ["Si", 0.8333, 0.0, 0.4434], ["Si", 0.6667, 0.1667, 0.4434], ["Si", 0.8333, 0.5, 0.4434], ["Si", 0.0, 0.8333, 0.4434], ["Si", 0.0, 0.3333, 0.4434], ["C", 1.0, 0.5, 0.4295], ["C", 0.1667, 0.8333, 0.4295], ["C", 0.0, 0.0, 0.4295], ["C", 0.1667, 0.3333, 0.4295], ["C", 0.3333, 0.6667, 0.4295], ["C", 0.3333, 0.1667, 0.4295], ["C", 0.5, 0.5, 0.4295], ["C", 0.6667, 0.8333, 0.4295], ["C", 0.5, 1.0, 0.4295], ["C", 0.6667, 0.3333, 0.4295], ["C", 0.8333, 0.6667, 0.4295], ["C", 0.8333, 0.1667, 0.4295], ["Si", 1.0, 0.5, 0.3871], ["Si", 0.1667, 0.8333, 0.3871], ["Si", 0.0, 0.0, 0.3871], ["Si", 0.1667, 0.3333, 0.3871], ["Si", 0.3333, 0.6667, 0.3871], ["Si", 0.3333, 0.1667, 0.3871], ["Si", 0.5, 0.5, 0.3871], ["Si", 0.6667, 0.8333, 0.3871], ["Si", 0.5, 1.0, 0.3871], ["Si", 0.6667, 0.3333, 0.3871], ["Si", 0.8333, 0.6667, 0.3871], ["Si", 0.8333, 0.1667, 0.3871], ["C", 0.1667, 0.6667, 0.3731], ["C", 0.3333, 0.0, 0.3731], ["C", 0.1667, 0.1667, 0.3731], ["C", 0.3333, 0.5, 0.3731], ["C", 0.5, 0.8333, 0.3731], ["C", 0.5, 0.3333, 0.3731], ["C", 0.6667, 0.6667, 0.3731], ["C", 0.8333, 0.0, 0.3731], ["C", 0.6667, 0.1667, 0.3731], ["C", 0.8333, 0.5, 0.3731], ["C", 0.0, 0.8333, 0.3731], ["C", 0.0, 0.3333, 0.3731], ["H", 0.1667, 0.6667, 0.3492], ["H", 0.3333, 0.0, 0.3492], ["H", 0.1667, 0.1667, 0.3492], ["H", 0.3333, 0.5, 0.3492], ["H", 0.5, 0.8333, 0.3492], ["H", 0.5, 0.3333, 0.3492], ["H", 0.6667, 0.6667, 0.3492], ["H", 0.8333, 0.0, 0.3492], ["H", 0.6667, 0.1667, 0.3492], ["H", 0.8333, 0.5, 0.3492], ["H", 0.0, 0.8333, 0.3492], ["H", 0.0, 0.3333, 0.3492], ["Si", 0.9964, 0.5021, 0.9996], ["Si", 0.1679, 0.8369, 0.0002], ["Si", 0.9986, 0.0015, 0.0003], ["Si", 0.1705, 0.332, 0.001], ["Si", 0.3309, 0.6639, 1.0], ["Si", 0.3318, 0.1629, 0.0005], ["Si", 0.5013, 0.5021, 0.999], ["Si", 0.6628, 0.8305, 0.9996], ["Si", 0.4989, 0.9942, 0.0004], ["Si", 0.6631, 0.3309, 0.9999], ["Si", 0.8305, 0.6636, 0.0006], ["Si", 0.8354, 0.1704, 0.9985], ["C", 0.1649, 0.6676, 0.0133], ["C", 0.335, 0.0002, 0.0146], ["C", 0.1665, 0.1645, 0.0146], ["C", 0.334, 0.4995, 0.0139], ["C", 0.4976, 0.8296, 0.0145], ["C", 0.4969, 0.3323, 0.0132], ["C", 0.6663, 0.6664, 0.0142], ["C", 0.8316, 0.0011, 0.0129], ["C", 0.6665, 0.1648, 0.0131], ["C", 0.8298, 0.4977, 0.0145], ["C", 0.9984, 0.8332, 0.0133], ["C", 0.0024, 0.3354, 0.0129], ["Si", 0.1663, 0.6668, 0.0559], ["Si", 0.3338, 0.0001, 0.0565], ["Si", 0.1668, 0.1662, 0.0565], ["Si", 0.3338, 0.5001, 0.0561], ["Si", 0.4995, 0.8324, 0.0563], ["Si", 0.4992, 0.3332, 0.0559], ["Si", 0.6663, 0.6664, 0.0561], ["Si", 0.8327, 0.0003, 0.0557], ["Si", 0.6668, 0.1661, 0.0558], ["Si", 0.8324, 0.4994, 0.0563], ["Si", 0.9995, 0.8331, 0.056], ["Si", 0.0003, 0.3337, 0.0558], ["C", 0.1667, 0.5, 0.0702], ["C", 0.3333, 0.8333, 0.0702], ["C", 0.1667, 1.0, 0.0702], ["C", 0.3333, 0.3333, 0.0702], ["C", 0.5, 0.6667, 0.0702], ["C", 0.5, 0.1667, 0.0702], ["C", 0.6667, 0.5, 0.0702], ["C", 0.8333, 0.8333, 0.0702], ["C", 0.6667, 1.0, 0.0702], ["C", 0.8333, 0.3333, 0.0702], ["C", 0.0, 0.6667, 0.0702], ["C", 0.0, 0.1667, 0.0702], ["Si", 0.1667, 0.5, 0.1125], ["Si", 0.3333, 0.8333, 0.1125], ["Si", 0.1667, 1.0, 0.1125], ["Si", 0.3333, 0.3333, 0.1125], ["Si", 0.5, 0.6667, 0.1125], ["Si", 0.5, 0.1667, 0.1125], ["Si", 0.6667, 0.5, 0.1125], ["Si", 0.8333, 0.8333, 0.1125], ["Si", 0.6667, 1.0, 0.1125], ["Si", 0.8333, 0.3333, 0.1125], ["Si", 0.0, 0.6667, 0.1125], ["Si", 0.0, 0.1667, 0.1125], ["C", 0.1667, 0.6667, 0.1266], ["C", 0.3333, 0.0, 0.1266], ["C", 0.1667, 0.1667, 0.1266], ["C", 0.3333, 0.5, 0.1266], ["C", 0.5, 0.8333, 0.1266], ["C", 0.5, 0.3333, 0.1266], ["C", 0.6667, 0.6667, 0.1266], ["C", 0.8333, 0.0, 0.1266], ["C", 0.6667, 0.1667, 0.1266], ["C", 0.8333, 0.5, 0.1266], ["C", 0.0, 0.8333, 0.1266], ["C", 0.0, 0.3333, 0.1266], ["Si", 0.1667, 0.6667, 0.1687], ["Si", 0.3333, 0.0, 0.1687], ["Si", 0.1667, 0.1667, 0.1687], ["Si", 0.3333, 0.5, 0.1687], ["Si", 0.5, 0.8333, 0.1687], ["Si", 0.5, 0.3333, 0.1687], ["Si", 0.6667, 0.6667, 0.1687], ["Si", 0.8333, 0.0, 0.1687], ["Si", 0.6667, 0.1667, 0.1687], ["Si", 0.8333, 0.5, 0.1687], ["Si", 0.0, 0.8333, 0.1687], ["Si", 0.0, 0.3333, 0.1687], ["C", 1.0, 0.5, 0.1827], ["C", 0.1667, 0.8333, 0.1827], ["C", 0.0, 0.0, 0.1827], ["C", 0.1667, 0.3333, 0.1827], ["C", 0.3333, 0.6667, 0.1827], ["C", 0.3333, 0.1667, 0.1827], ["C", 0.5, 0.5, 0.1827], ["C", 0.6667, 0.8333, 0.1827], ["C", 0.5, 1.0, 0.1827], ["C", 0.6667, 0.3333, 0.1827], ["C", 0.8333, 0.6667, 0.1827], ["C", 0.8333, 0.1667, 0.1827], ["Si", 1.0, 0.5, 0.225], ["Si", 0.1667, 0.8333, 0.225], ["Si", 0.0, 0.0, 0.225], ["Si", 0.1667, 0.3333, 0.225], ["Si", 0.3333, 0.6667, 0.225], ["Si", 0.3333, 0.1667, 0.225], ["Si", 0.5, 0.5, 0.225], ["Si", 0.6667, 0.8333, 0.225], ["Si", 0.5, 1.0, 0.225], ["Si", 0.6667, 0.3333, 0.225], ["Si", 0.8333, 0.6667, 0.225], ["Si", 0.8333, 0.1667, 0.225], ["C", 0.1667, 0.6667, 0.239], ["C", 0.3333, 0.0, 0.239], ["C", 0.1667, 0.1667, 0.239], ["C", 0.3333, 0.5, 0.239], ["C", 0.5, 0.8333, 0.239], ["C", 0.5, 0.3333, 0.239], ["C", 0.6667, 0.6667, 0.239], ["C", 0.8333, 0.0, 0.239], ["C", 0.6667, 0.1667, 0.239], ["C", 0.8333, 0.5, 0.239], ["C", 0.0, 0.8333, 0.239], ["C", 0.0, 0.3333, 0.239], ["H", 0.1667, 0.6667, 0.2629], ["H", 0.3333, 0.0, 0.2629], ["H", 0.1667, 0.1667, 0.2629], ["H", 0.3333, 0.5, 0.2629], ["H", 0.5, 0.8333, 0.2629], ["H", 0.5, 0.3333, 0.2629], ["H", 0.6667, 0.6667, 0.2629], ["H", 0.8333, 0.0, 0.2629], ["H", 0.6667, 0.1667, 0.2629], ["H", 0.8333, 0.5, 0.2629], ["H", 0.0, 0.8333, 0.2629], ["H", 0.0, 0.3333, 0.2629], ["O", 0.3408, 0.6687, 0.6477], ["Pr", 0.6164, 0.068, 0.7961], ["O", 0.8024, 0.1356, 0.6494], ["Al", 0.5318, 0.0043, 0.7223], ["O", 0.983, 0.3698, 0.8445], ["Al", 0.0494, 0.5623, 0.6848], ["O", 0.7642, 0.7441, 0.9137], ["O", 0.1852, 0.1464, 0.8483], ["O", 0.6569, 0.3269, 0.964], ["O", 0.9324, 0.1161, 0.8797], ["O", 0.4223, 0.2575, 0.6976], ["O", 0.9384, 0.3802, 0.6968], ["Pr", 0.3578, 0.347, 0.8237], ["O", 0.3632, 0.5942, 0.9116], ["O", 0.1644, 0.8449, 0.648], ["O", 0.3265, 0.6511, 0.9635], ["Pr", 0.1606, 0.5536, 0.8765], ["Pr", 0.2972, 0.516, 0.7533], ["O", 0.3069, 0.8402, 0.9177], ["O", 0.7172, 0.4465, 0.7064], ["O", 0.1792, 0.8598, 0.9637], ["Pr", 0.9845, 0.1784, 0.6871], ["O", 0.2233, 0.2772, 0.9113], ["O", 0.5942, 0.5058, 0.8432], ["O", 0.6468, 0.9763, 0.7477], ["Pr", 0.1239, 0.7927, 0.8289], ["O", 0.4657, 0.1324, 0.9157], ["O", 0.3392, 0.5305, 0.8461], ["Al", 0.9112, 0.3531, 0.9392], ["O", 0.6932, 0.1693, 0.8529], ["O", 0.9449, 0.4212, 0.7793], ["O", 0.7634, 0.561, 0.7665], ["O", 0.6587, 0.3164, 0.651], ["Pr", 0.0264, 0.0935, 0.7857], ["Pr", 0.9506, 0.7662, 0.7463], ["Al", 0.3401, 0.373, 0.6768], ["O", 0.4814, 0.9734, 0.9639], ["O", 0.5124, 0.5128, 0.9624], ["O", 0.8587, 0.7032, 0.6491], ["Pr", 0.6411, 0.669, 0.7989], ["O", 0.074, 0.4125, 0.9197], ["Al", 0.631, 0.9851, 0.6655], ["Pr", 0.4912, 0.9885, 0.8778], ["O", 0.6542, 0.8257, 0.9635], ["O", 0.095, 0.9128, 0.7883], ["O", 0.0046, 0.519, 0.6482], ["O", 0.4836, 0.4752, 0.649], ["Pr", 0.5588, 0.6551, 0.878], ["O", 0.2049, 0.8325, 0.7462], ["Al", 0.2411, 0.4355, 0.9323], ["Pr", 0.8109, 0.9799, 0.9274], ["Al", 0.4577, 0.1344, 0.6716], ["O", 0.6459, 0.1439, 0.6946], ["O", 0.8489, 0.1874, 0.9611], ["Pr", 0.7693, 0.4397, 0.8624], ["O", 0.018, 0.708, 0.6961], ["O", 0.2277, 0.6645, 0.7017], ["O", 0.323, 0.7846, 0.8545], ["Al", 0.2483, 0.1417, 0.7163], ["O", 0.1808, 0.6148, 0.8142], ["O", 0.5729, 0.8709, 0.9081], ["O", 0.1852, 0.332, 0.6513], ["O", 0.6301, 0.4612, 0.9113], ["Al", 0.4184, 0.7687, 0.9332], ["O", 0.8548, 0.1058, 0.8144], ["O", 0.946, 0.0919, 0.7361], ["O", 0.8156, 0.8626, 0.7731], ["O", 0.121, 0.9689, 0.7014], ["O", 0.9989, 0.9951, 0.6499], ["Al", 0.616, 0.3, 0.9265], ["O", 0.2725, 0.1401, 0.7553], ["Al", 0.3905, 0.6915, 0.6842], ["O", 0.3763, 0.9883, 0.6991], ["O", 0.4996, 0.0129, 0.6465], ["Al", 0.1722, 0.1491, 0.9428], ["Al", 0.8652, 0.1785, 0.8498], ["O", 0.4348, 0.6919, 0.7866], ["Al", 0.3762, 0.6972, 0.8246], ["O", 0.9796, 0.5026, 0.9635], ["Al", 0.1117, 0.1401, 0.8833], ["Al", 0.21, 0.8355, 0.7071], ["Al", 0.2894, 0.9869, 0.7707], ["Al", 0.819, 0.468, 0.7909], ["O", 0.4811, 0.0799, 0.7531], ["O", 0.4574, 0.454, 0.7735], ["O", 0.6525, 0.3052, 0.7962], ["Pr", 0.0086, 0.7593, 0.9244], ["O", 0.7805, 0.32, 0.9117], ["O", 0.3159, 0.1399, 0.9625], ["O", 0.4189, 0.5516, 0.6991], ["O", 0.093, 0.0081, 0.9112], ["O", 0.5304, 0.8647, 0.6961], ["Pr", 0.5568, 0.3322, 0.7481], ["Al", 0.778, 0.9308, 0.7401], ["Al", 0.3514, 0.994, 0.9432], ["O", 0.3405, 0.1598, 0.6474], ["O", 0.8862, 0.5896, 0.8212], ["Al", 0.0586, 0.4295, 0.8076], ["O", 0.1899, 0.3182, 0.9643], ["O", 0.9986, 0.645, 0.8797], ["Pr", 0.6728, 0.6161, 0.6837], ["O", 0.2106, 0.284, 0.7079], ["O", 0.7862, 0.81, 0.7145], ["O", 0.5716, 0.7963, 0.8372], ["O", 0.3618, 0.9723, 0.8062], ["Al", 0.7589, 0.3326, 0.6855], ["O", 0.0086, 0.021, 0.9633], ["Al", 0.0271, 0.8561, 0.6676], ["O", 0.657, 0.8435, 0.6491], ["O", 0.1654, 0.355, 0.7932], ["O", 0.8244, 0.6579, 0.9636], ["Al", 0.6693, 0.5953, 0.94]]}, "definitions": "The barrier for holes is the channel's valence edge less the insulator's, and that for electrons is the insulator's conduction edge less the channel's. By our own rule, the glass's valence edge passes over one filled level for every 20 anions, which in oxides usually puts it 0.2 to 0.7 eV under the highest, and with nitrogen can put it further. Its conduction edge passes over up to as many empty levels that are spread over fewer than ten atoms.", "run_times": ["r²SCAN and HSE06 on the channel's crystal in our DFT code (8 atoms): 8 s on 16 vCPUs (Intel Xeon).", "melt, quench and vibrations of the glass with PET-MAD, 6 runs (105 atoms): 2,130 to 2,552 s each on 4 vCPUs (AMD EPYC).", "r²SCAN relaxation of the glass in our DFT code, 6 runs (105 atoms): 150 to 435 s each on 16 vCPUs (AMD EPYC, Intel Xeon).", "levels of the glass in our DFT code, once with HSE06 and twice with dielectric-dependent PBE0, 6 runs (105 atoms): 235 to 330 s each on 16 vCPUs (AMD EPYC).", "melt and quench of the insulator on the channel with PET-MAD, 10 runs (280 atoms): 670 to 3,869 s each on 16 vCPUs (AMD EPYC, Intel Xeon).", "r²SCAN relaxation of the stack in our DFT code, 10 runs (376 atoms): 255 to 521 s each on 16 vCPUs (AMD EPYC, Intel Xeon)."]}